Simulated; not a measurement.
{"formula": "YbCmV2O8", "space_group": "I-4m2", "property": "refractive index and optical absorption", "method": {"name": "r²SCAN by independent particles, moved to HSE06's gap, without excitons, local fields, phonons or spin–orbit coupling", "program": "dft", "known_error": "In our test on PbTe, whose gap spin–orbit coupling nearly closes, this method falsely made it a solar cell of 28% efficiency."}, "notes": ["Spin–orbit coupling, which is left out, splits a partly filled f shell, and may change the gap and this spectrum markedly.", "The onsets share the error of HSE06's gap. We have no test on such magnets, and in our tests on four magnetic dioxides of actinides HSE06 missed the measured gap by 0.3 eV on average.", "Coordinates of k are in the reciprocal axes of the conventional cell.", "The remaining notes are on the crystal's structure and ground state.", "Nearly all the compounds of Cm from which the hull is built are copies of like elements' compounds, so a missing competing phase is likelier than usual.", "r²SCAN binds trivalent Yb too weakly, by about 0.6 eV for each Yb atom beyond its usual error, and divalent YbCl₂ by 0.4, in our tests against measurement. It also puts Yb's filled 4f levels too high, which narrows the gap of a compound of divalent Yb or closes it.", "Beside the open 4f shell of trivalent Ce, Eu or Yb, the gap in r²SCAN usually opens at the 4f levels, and was 4 to 8 times too narrow in our tests on five oxides.", "With spin–orbit coupling a gap in r²SCAN is usually too narrow, so it needn't be nearer the real one than the gap without.", "r²SCAN can choose the wrong magnetic order, or give one to a crystal that really has none."], "caution": "Some of these results are doubtful; see the notes after them.", "values": {"refractive_index_at_long_wavelengths": 1.94, "electronic_permittivity": 3.78, "refractive_index_at_589_nm": 1.98, "refractive_index_at_589_nm_by_polarisation": {"across c": 1.93, "along c": 2.06}, "birefringence_at_long_wavelengths": 0.128, "birefringence_at_589_nm": 0.135, "abbe_number": 36, "onset_of_direct_absorption_at_1_per_μm_eV": 3.98, "onset_above_band_gap_eV": 0.0, "onset_of_direct_absorption_at_10_per_μm_eV": 4.0, "direct_absorption_at_589_nm_per_μm": 0, "efficiency_of_an_ideal_solar_cell_0.5_μm_thick_by_direct_absorption_percent": 0.0}, "structure": {"cell": {"a": 7.175, "c": 6.316}, "sites": [["Yb", "2a", 0, 0, 0], ["Cm", "2c", 0, 0.5, 0.25], ["V", "2b", 0, 0, 0.5], ["V", "2d", 0, 0.5, 0.75], ["O", "8i", 0.1802, 0, 0.6762], ["O", "8i", 0.313, 0, 0.0817]], "relaxed_in": "r²SCAN", "starting_structure": "a guess, made by putting other elements into another crystal's structure, with its cell estimated from like compounds, by learned potentials and a fit to DFT's volumes"}, "ground_state": {"method": "r²SCAN", "program": "dft", "energy_above_hull_meV_per_atom": 7, "magnetic_order": "ferrimagnetic"}, "notes_on_the_results": {"notes": ["Spin–orbit coupling takes much of r²SCAN's gap, so this spectrum, which lacks it, may be far from the real one.", "Every transition is moved up by 3.73 eV, which makes the least direct gap 3.98 eV, as in HSE06. That is also its band gap.", "The transition across r²SCAN's least direct gap, at the zone-boundary point k = (0.5, 0.5, 0), is weak: its Kane energy 2|p|²/m is 0.01 eV, as a mean over polarisations (0.02 across c and 0.00 along c). No transition at that point up to 3.0 eV higher has a mean Kane energy of 1 eV. But absorption is strong just above that gap, so the transition across the least direct gap doesn't describe the edge.", "The polarisations' onsets lie close together: their spread, from where one reaches 1 per μm to where all do, is 0.01 eV.", "Up to 11 eV, the mean ε₂, smoothed by 0.1 eV, has peaks of 2.0 at 4.1 eV, 2.3 at 7.2 eV and 4.9 at 8.2 eV.", "The shift exceeds the gap that it corrects, so the strength of the absorption near the edge is uncertain. Where that absorption is strong, the index is uncertain too, even at long wavelengths. In a magnet one shift for all transitions is crude, and those within an ion's own shell, which colour many such crystals, are missing. Its magnetic order, with its orbitals, has less symmetry than the given structure, and so adds to any difference between polarisations. Domains, or warmth, would average that part out. With Cm, spin–orbit coupling could lower the edge by anything from almost nothing to about 1.2 eV, and no value from this spectrum is corrected for that. If p, d or f levels of Cm form a band edge, spin–orbit coupling mixes them, which can brighten a weak or forbidden transition, though not one that parity forbids. r²SCAN misplaces the f levels of Yb and Cm, so the transitions from or to them are unreliable.", "The order of its spins splits polarisations that the given structure makes alike, so the spread of the onsets is unsure, and the birefringence may owe something to that order."]}, "run_times": {"this_property": ["HSE06 single point with band energies (12 atoms, 45 k-points, bands at 5 k-points, spin-polarised): 3.9 min on 16 vCPUs (Intel Xeon).", "r²SCAN single point with independent-particle optics, 2 runs (12 atoms, 240 k-points, spin-polarised): 8.5 min (1 k-point for the optics, 42 empty bands) and 37 min (63 empty bands, k·p interpolation between the k-points) on 4 vCPUs (Intel Xeon).", "Together these used 4.1 vCPU-hours."]}}